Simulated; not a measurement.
{"formula": "Sr2CaAl2As4", "space_group": "C2/m", "property": "spin–orbit splittings at the band edges", "method": {"name": "r²SCAN with spin–orbit coupling", "program": "dft", "known_error": "In our tests on 11 semiconductors with no atom heavier than tellurium, r²SCAN's split-off energies were typically 5% under the measured ones (in Carrier and Wei, arXiv:cond-mat/0403409), while its gaps are usually too narrow, and its spin splittings have had only one test against measurement (Sakano et al., arXiv:1205.3005)."}, "notes": ["The bands, and so the gap, were made self-consistent with spin–orbit coupling, with no atom moved.", "The crystal has an inversion, which with time reversal keeps every level twofold, so no band's spins are split.", "Coordinates of k are in the reciprocal axes of the conventional cell."], "caution": "The crystal's structure or ground state is in some doubt; see the notes after the results.", "structure": {"cell": {"a": 15.612, "b": 4.059, "c": 7.527, "beta": 109.82}, "sites": [["Sr", "4i", 0.1222, 0, 0.5422], ["Ca", "2a", 0, 0, 0], ["Al", "4i", 0.3291, 0, 0.0195], ["As", "4i", 0.2133, 0, 0.1954], ["As", "4i", 0.4751, 0, 0.2601]], "relaxed_in": "r²SCAN+rVV10", "starting_structure": "a calculated one from the Alexandria database"}, "values": {"r²SCAN_gap_without_the_coupling_eV": 0.55, "r²SCAN_gap_with_the_coupling_eV": 0.55, "valence_top_at": "near k = (0.99, 0.12, 0.01)", "conduction_bottom_at": "zone-boundary point k = (1, 0, 0)", "valence_spin_splitting_meV": 0, "valence_spin_splitting_coefficient_α_eV_Å": 0, "conduction_spin_splitting_meV": 0, "conduction_spin_splitting_coefficient_α_eV_Å": 0}, "ground_state": {"method": "r²SCAN+rVV10", "program": "dft", "energy_above_hull_meV_per_atom": 42, "magnetic_order": "none"}, "notes_on_the_results": {"notes": ["Without the coupling, neither edge is a threefold level that lies clear of the other bands, so no split-off energy is given.", "The remaining notes are on the crystal's structure and ground state.", "At its size, the gap in r²SCAN+rVV10 is typically 20 to 40% too narrow, by our tests, and can be under half the real one."]}, "run_times": {"this_property": ["r²SCAN single point, 2 runs (9 atoms): 11 s (48 k-points) and 14 s (200 k-points) on 4 vCPUs (AMD EPYC).", "r²SCAN single point with band energies (9 atoms, 108 k-points, bands at 178 k-points): 13 s on 16 vCPUs (AMD EPYC).", "r²SCAN single point with band energies, 2 runs (9 atoms, 108 k-points): 14 s (bands at 26 k-points) and 17 s (bands at 32 k-points) on 4 vCPUs (AMD EPYC).", "r²SCAN+SOC single point with band energies (9 atoms, 80 k-points, with a search for the band edges over many further k-points): 22 s on 16 vCPUs (AMD EPYC).", "Together these used 13 vCPU-minutes."]}}